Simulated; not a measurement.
{"subject": "A step of wet etching: the Si–N bond of Si(NH₂)₂F–NHSiH₃, attacked in water by OH⁻ with N(CH₃)₄⁺, with 3 further water molecules", "context": "The cluster is a free molecule that stands for one site of silicon nitride, with no lattice to hold it. The etchant is met in concentrated TMAH. Clusters and etchants are crossed systematically, so this needn't be a workable etch, and one step's rate isn't a film's etch rate.", "cluster_smiles": "N[Si:1](N)(F)[NH:2][SiH3]", "etchant_smiles": "[OH-:3].C[N+](C)(C)C", "numbered_atoms": "1 is the centre, 2 leaves it, and 3 or an atom like it attacks. Protons on N, O, S and halogens are free to move, so the names are of the starting forms.", "total_charge": 0, "method": {"search": "A learned potential (OrbMol-v2), with a correction for the solvent that we fitted to DFT, searched at random for the complexes, intermediates and saddles, with protons passing directly or by way of the other molecules. It kept only paths on which the named etchant breaks the named bond, though a water may bind the centre too, and which leave the cluster's other bonds whole. So an attack by another of the molecules, on another bond or on a capping group may be faster. Most of that search ran on a quicker network that we taught to copy the potential, which then refined the lowest. All structures are closed shells, so no path by way of radicals, or of the solid's own electrons and holes, was searched.", "structures_and_vibrations": "B3LYP-D4 in PySCF, in a C-PCM continuum of water with SMD's radii (but at least 2 Å for metals), then converged the lowest candidates, followed each saddle downhill to both its ends by relaxations in short steps, and gave the vibrations, by differences of its forces. Its basis is def2-SVP on H to F, and def2-TZVP on heavier atoms without the main groups' f functions, with diffuse functions on N, chalcogens and halogens. Every structure, vibration and energy here is from DFT or beyond. ", "energies": "Final energies are single points by PySCF, in the def2-TZVPD basis with density fitting, in SMD's continuum of water at 25 °C, with SMD18's radii for Br and I and at least 2 Å for each metal. Elements past Kr have def2's scalar-relativistic core potentials, and there is no other relativity, no spin–orbit coupling and no counterpoise correction. The second continuum is C-PCM, with 1.2 times the van der Waals radii (1.32 Å for H, and at least 2.4 Å for metals) and no surface tensions. The values in a vacuum are on the same structures. There most ions with two or more negative charges don't bind their last electrons, which only the basis holds in. CCSD(T) is a composite estimate of its basis limit in a vacuum, with ωB97M-V's solvation energy added: Hartree–Fock in quadruple zeta, MP2's correlation extrapolated from triple and quadruple zeta (both by PySCF), and Psi4's DLPNO-CCSD(T) less its local MP2 in triple zeta, with its normal cut-offs, but for a tight one on pairs and looser ones on triples. The bases are jun-cc-pV(n+d)Z for H, B to F and Al to Cl, cc-pwCVnZ for the d block, and aug-cc-pwCVnZ less its highest diffuse shell for the heavier p block, with core potentials from Cu on. The d block's outer cores and the heavier p block's d shells are correlated, and other cores are frozen. On 14 small reactions of ours, the local approximation was 0.014 eV (0.6% of their mean size) from canonical CCSD(T) on average, and at most 0.04 eV (3%), and bound every complex a little too weakly.", "charges_and_bond_orders": "Charges, Wiberg's bond orders (both in intrinsic atomic orbitals) and frontier levels are ωB97M-V's in SMD. Atoms are numbered by their lines in that point's own structure, and angles are in degrees.", "free_energies": "A free energy adds to each method's energy the zero-point and thermal terms of a rigid rotor and harmonic oscillator, with Grimme's free-rotor entropy for soft modes, at 1 mol/L. Each state is the lowest arrangement that was found for it, with no symmetry number or entropy of conformers, so values are for one bond. Changes of conformer and of hydrogen bonds, the moves of protons away from an intermediate's centre or within the reactants' and products' complexes, and a metal's uptake of water are all taken to be fast.", "barriers_and_rates": "The barrier is the largest rise in free energy along the path, from the separate reactants, their complex, or any intermediate that is reached before that rise's top. B3LYP-D4, with estimated thermal terms, judges which minima off the path are so reached. But where such a minimum seemed deep enough to raise the barrier, and its way in lay within about 30 kJ/mol of that top, ωB97M-V at 25 °C settles it for all methods. Every method's barrier is along the path that is lowest by ωB97M-V, which needn't be its own lowest. Rates are Eyring's, with no tunnelling or recrossing. The continuum is that of pure water at 25 °C at every temperature, which is a rough stand-in for a hot or concentrated bath, and its own entropy is counted in the energy. Bringing molecules together costs a gas's entropy here, so a barrier from the separate reactants probably grows too fast with temperature, by roughly 15 kJ/mol in 100 K, and these rates give no reliable activation energy."}, "known_errors": "These calculations missed their check against measurements, in every method. On 31 measured rates of molecules in water, ωB97M-V's barriers are 13 kJ/mol (17%) off on average, which is over a hundredfold in rate. It orders 49 of 53 clearly different pairs of molecules' rates rightly, but its differences are about as far off as the measured ones are large. Against 19 etch rates of Si, Ge and their compounds, each taken as one site's barrier, it's 27 kJ/mol (30%) off, and orders only 16 of 21 clear pairs rightly, so it doesn't predict selectivities. Its 22 activation energies are 30 kJ/mol (51%) too low on average. No molecule tested an oxidation, fluoride's attack on Si, or any bond of Si or Ge but Si–O, and nothing tested HfO₂, ZrO₂, a low-k film or any III–V compound but AlN. For Si–N bonds, ωB97M-V's barriers are 38 kJ/mol (40%) too low on average against six etch rates of silicon nitride, and they wrongly make it faster than silica in dilute HF. Water's own path also runs in such a bath, so a barrier above water's doesn't mean that this etchant slows the step. In our own tests, three new searches in place of the one, with an earlier and less thorough way of following them up, moved 102 barriers by 4 kJ/mol (6%) on average, 13 of them by over 10, and by at most 26. Converging and vibrating the structures again in a triple-zeta basis on every atom moved 21 smaller cases' barriers by 1.2 kJ/mol (1.4%) on average, and by at most 4. The forces leave out the grid's response. Adding it, on a finer grid, moved 34 structures' free energies by 0.3 kJ/mol on average (0.4% of a typical barrier), and by at most 3.", "separate_reactants": {"about": "The zero of every level is the cluster alone at 1 mol/L, and the etchant together with its waters at 1 mol/L, each in the continuum. That leaves out the coming together of C₄H₁₂N⁺ and OH⁻ from a dilute bath, whose free energy is +6 kJ/mol by ωB97M-V at 1 mol/L, from three waters round each.", "cluster": {"centre": "Si2", "centre's_charge": 1.85, "centre's_neighbours": [{"atoms": "Si2–N5", "group": "NH(Si), which leaves", "length_ang": 1.715, "bond_order": 0.76, "charge": -1.21, "hydrogen_bonds_accepted": 0}, {"atoms": "Si2–N1", "group": "NH₂", "length_ang": 1.704, "bond_order": 0.82, "charge": -1.06, "hydrogen_bonds_accepted": 0, "angle_from_the_leaving_atom": 121}, {"atoms": "Si2–N3", "group": "NH₂", "length_ang": 1.691, "bond_order": 0.86, "charge": -1.05, "hydrogen_bonds_accepted": 0, "angle_from_the_leaving_atom": 106}, {"atoms": "Si2–F4", "group": "F", "length_ang": 1.635, "bond_order": 0.59, "charge": -0.6, "hydrogen_bonds_accepted": 0, "angle_from_the_leaving_atom": 104}], "highest_filled_eV": -9.524, "lowest_empty_eV": 0.815}, "etchant_with_its_waters": {"molecules": "C₄H₁₂N⁺ + OH⁻ + 3 H₂O", "highest_filled_eV": -9.823}}, "mechanism": "associative: the centre takes a new group, and the bond breaks afterwards", "lowest_path_found": [{"point": "the reactants' complex", "molecules": "Si₂H₈N₃F + C₄H₁₂N⁺ + OH⁻ + 3 H₂O", "free_energy_at_25_C_kJ_per_mol": {"ωB97M-V": 23.8, "PBE0-D3(BJ)": 21.6, "r²SCAN-D4": 21.7, "LC-ωPBE-D3(BJ)": 25.8, "ωB97M-V in C-PCM": 26.6}, "energy_without_thermal_terms_by_ωB97M-V_kJ_per_mol": -44.7, "centre": "Si2", "centre's_charge": 1.85, "centre's_neighbours": [{"atoms": "Si2–N5", "group": "NH(Si), which leaves", "length_ang": 1.697, "bond_order": 0.81, "charge": -1.21, "hydrogen_bonds_accepted": 0}, {"atoms": "Si2–N1", "group": "NH₂", "length_ang": 1.711, "bond_order": 0.81, "charge": -1.03, "hydrogen_bonds_accepted": 1, "angle_from_the_leaving_atom": 113}, {"atoms": "Si2–N3", "group": "NH₂", "length_ang": 1.711, "bond_order": 0.81, "charge": -1.03, "hydrogen_bonds_accepted": 1, "angle_from_the_leaving_atom": 114}, {"atoms": "Si2–F4", "group": "F", "length_ang": 1.64, "bond_order": 0.59, "charge": -0.59, "hydrogen_bonds_accepted": 0, "angle_from_the_leaving_atom": 102}]}, {"point": "saddle 1", "what": "Between the two ends of its descents, Si2–O15 forms and H19 moves from O15 to O7.", "unstable_mode_per_cm": "86i", "that_mode_mostly_changes": ["Si2–O15"], "free_energy_at_25_C_kJ_per_mol": {"ωB97M-V": 42.1, "PBE0-D3(BJ)": 46.0, "r²SCAN-D4": 41.6, "LC-ωPBE-D3(BJ)": 46.9, "ωB97M-V in C-PCM": 41.2}, "energy_without_thermal_terms_by_ωB97M-V_kJ_per_mol": -24.0, "centre": "Si2", "centre's_charge": 1.83, "centre's_neighbours": [{"atoms": "Si2–N5", "group": "NH(Si), which leaves", "length_ang": 1.719, "bond_order": 0.75, "charge": -1.19, "hydrogen_bonds_accepted": 0}, {"atoms": "Si2–N1", "group": "NH₂", "length_ang": 1.728, "bond_order": 0.77, "charge": -1.02, "hydrogen_bonds_accepted": 1, "angle_from_the_leaving_atom": 116}, {"atoms": "Si2–N3", "group": "NH₂", "length_ang": 1.714, "bond_order": 0.81, "charge": -1.05, "hydrogen_bonds_accepted": 0, "angle_from_the_leaving_atom": 119}, {"atoms": "Si2–F4", "group": "F", "length_ang": 1.65, "bond_order": 0.57, "charge": -0.61, "hydrogen_bonds_accepted": 0, "angle_from_the_leaving_atom": 99}, {"atoms": "Si2–O15", "group": "OH₂", "length_ang": 2.652, "bond_order": 0.11, "charge": -0.82, "hydrogen_bonds_accepted": 0, "angle_from_the_leaving_atom": 80}], "other_changing_bonds": [{"atoms": "O7–H19", "length_ang": 1.562, "bond_order": 0.2}, {"atoms": "O15–H19", "length_ang": 1.025, "bond_order": 0.66}]}, {"point": "intermediate 1", "what": "an adduct", "molecules": "Si₂H₉N₃OF⁻ + C₄H₁₂N⁺ + 3 H₂O", "free_energy_at_25_C_kJ_per_mol": {"ωB97M-V": -10.6, "PBE0-D3(BJ)": -9.3, "r²SCAN-D4": -12.2, "LC-ωPBE-D3(BJ)": -8.2, "ωB97M-V in C-PCM": -17.7}, "energy_without_thermal_terms_by_ωB97M-V_kJ_per_mol": -95.9, "centre": "Si2", "centre's_charge": 1.78, "centre's_neighbours": [{"atoms": "Si2–N5", "group": "NH(Si), which leaves", "length_ang": 1.755, "bond_order": 0.72, "charge": -1.18, "hydrogen_bonds_accepted": 0}, {"atoms": "Si2–N1", "group": "NH₂", "length_ang": 1.769, "bond_order": 0.72, "charge": -1.0, "hydrogen_bonds_accepted": 1, "angle_from_the_leaving_atom": 120}, {"atoms": "Si2–N3", "group": "NH₂", "length_ang": 1.77, "bond_order": 0.7, "charge": -0.99, "hydrogen_bonds_accepted": 1, "angle_from_the_leaving_atom": 121}, {"atoms": "Si2–F4", "group": "F", "length_ang": 1.782, "bond_order": 0.42, "charge": -0.67, "hydrogen_bonds_accepted": 0, "angle_from_the_leaving_atom": 88}, {"atoms": "Si2–O7", "group": "OH", "length_ang": 1.784, "bond_order": 0.54, "charge": -0.92, "hydrogen_bonds_accepted": 1, "angle_from_the_leaving_atom": 94}]}, {"point": "saddle 2", "what": "Between the two ends of its descents, H42 moves from O15 to N5.", "unstable_mode_per_cm": "1018i", "that_mode_mostly_changes": ["O15–H42", "N5–H42"], "free_energy_at_25_C_kJ_per_mol": {"ωB97M-V": 29.7, "PBE0-D3(BJ)": 26.9, "r²SCAN-D4": 23.2, "LC-ωPBE-D3(BJ)": 28.7, "ωB97M-V in C-PCM": 27.2}, "energy_without_thermal_terms_by_ωB97M-V_kJ_per_mol": -34.5, "centre": "Si2", "centre's_charge": 1.78, "centre's_neighbours": [{"atoms": "Si2–N5", "group": "NH₂(Si), which leaves", "length_ang": 1.972, "bond_order": 0.45, "charge": -1.05, "hydrogen_bonds_accepted": 0}, {"atoms": "Si2–N1", "group": "NH₂", "length_ang": 1.736, "bond_order": 0.78, "charge": -1.04, "hydrogen_bonds_accepted": 0, "angle_from_the_leaving_atom": 90}, {"atoms": "Si2–N3", "group": "NH₂", "length_ang": 1.744, "bond_order": 0.75, "charge": -1.05, "hydrogen_bonds_accepted": 0, "angle_from_the_leaving_atom": 90}, {"atoms": "Si2–F4", "group": "F", "length_ang": 1.742, "bond_order": 0.46, "charge": -0.68, "hydrogen_bonds_accepted": 0, "angle_from_the_leaving_atom": 179}, {"atoms": "Si2–O7", "group": "OH", "length_ang": 1.695, "bond_order": 0.67, "charge": -0.95, "hydrogen_bonds_accepted": 0, "angle_from_the_leaving_atom": 91}], "other_changing_bonds": [{"atoms": "N5–H42", "length_ang": 1.265, "bond_order": 0.46}, {"atoms": "O15–H42", "length_ang": 1.25, "bond_order": 0.4}]}, {"point": "intermediate 2", "what": "an adduct", "molecules": "Si₂H₁₀N₃OF + C₄H₁₂N⁺ + OH⁻ + 2 H₂O", "free_energy_at_25_C_kJ_per_mol": {"ωB97M-V": 26.8, "PBE0-D3(BJ)": 30.5, "r²SCAN-D4": 24.2, "LC-ωPBE-D3(BJ)": 29.8, "ωB97M-V in C-PCM": 30.0}, "energy_without_thermal_terms_by_ωB97M-V_kJ_per_mol": -59.7, "centre": "Si2", "centre's_charge": 1.8, "centre's_neighbours": [{"atoms": "Si2–N5", "group": "NH₂(Si), which leaves", "length_ang": 2.007, "bond_order": 0.41, "charge": -0.96, "hydrogen_bonds_accepted": 0}, {"atoms": "Si2–N1", "group": "NH₂", "length_ang": 1.748, "bond_order": 0.74, "charge": -1.02, "hydrogen_bonds_accepted": 1, "angle_from_the_leaving_atom": 89}, {"atoms": "Si2–N3", "group": "NH₂", "length_ang": 1.73, "bond_order": 0.79, "charge": -1.04, "hydrogen_bonds_accepted": 0, "angle_from_the_leaving_atom": 89}, {"atoms": "Si2–F4", "group": "F", "length_ang": 1.723, "bond_order": 0.48, "charge": -0.66, "hydrogen_bonds_accepted": 0, "angle_from_the_leaving_atom": 177}, {"atoms": "Si2–O7", "group": "OH", "length_ang": 1.691, "bond_order": 0.67, "charge": -0.88, "hydrogen_bonds_accepted": 1, "angle_from_the_leaving_atom": 86}]}, {"point": "saddle 3", "what": "Between the two ends of its descents, Si2–N5 breaks.", "unstable_mode_per_cm": "143i", "that_mode_mostly_changes": ["Si2–N5"], "free_energy_at_25_C_kJ_per_mol": {"ωB97M-V": 19.5, "PBE0-D3(BJ)": 25.0, "r²SCAN-D4": 17.7, "LC-ωPBE-D3(BJ)": 25.0, "ωB97M-V in C-PCM": 15.0}, "energy_without_thermal_terms_by_ωB97M-V_kJ_per_mol": -50.7, "note": "By ωB97M-V, with the thermal terms, it lies under a neighbouring minimum, and so is no barrier from that side.", "centre": "Si2", "centre's_charge": 1.82, "centre's_neighbours": [{"atoms": "Si2–N5", "group": "NH₂(Si), which leaves", "length_ang": 2.422, "bond_order": 0.2, "charge": -0.97, "hydrogen_bonds_accepted": 0}, {"atoms": "Si2–N1", "group": "NH₂", "length_ang": 1.723, "bond_order": 0.8, "charge": -1.05, "hydrogen_bonds_accepted": 0, "angle_from_the_leaving_atom": 82}, {"atoms": "Si2–N3", "group": "NH₂", "length_ang": 1.727, "bond_order": 0.78, "charge": -1.04, "hydrogen_bonds_accepted": 0, "angle_from_the_leaving_atom": 83}, {"atoms": "Si2–F4", "group": "F", "length_ang": 1.68, "bond_order": 0.53, "charge": -0.64, "hydrogen_bonds_accepted": 0, "angle_from_the_leaving_atom": 175}, {"atoms": "Si2–O7", "group": "OH", "length_ang": 1.64, "bond_order": 0.77, "charge": -0.97, "hydrogen_bonds_accepted": 0, "angle_from_the_leaving_atom": 87}]}, {"point": "the products' complex", "molecules": "SiH₄N₂OF⁻ + C₄H₁₂N⁺ + SiH₅N + 3 H₂O", "free_energy_at_25_C_kJ_per_mol": {"ωB97M-V": -32.9, "PBE0-D3(BJ)": -32.5, "r²SCAN-D4": -36.7, "LC-ωPBE-D3(BJ)": -26.8, "ωB97M-V in C-PCM": -33.0}, "energy_without_thermal_terms_by_ωB97M-V_kJ_per_mol": -101.2, "centre": "Si2", "centre's_charge": 1.83, "centre's_neighbours": [{"atoms": "Si2–N5", "group": "NH₂(Si), which leaves", "length_ang": 4.152, "bond_order": 0, "charge": -1.01, "hydrogen_bonds_accepted": 1}, {"atoms": "Si2–N1", "group": "NH₂", "length_ang": 1.715, "bond_order": 0.8, "charge": -1.06, "hydrogen_bonds_accepted": 0}, {"atoms": "Si2–N3", "group": "NH₂", "length_ang": 1.738, "bond_order": 0.74, "charge": -1.03, "hydrogen_bonds_accepted": 1}, {"atoms": "Si2–F4", "group": "F", "length_ang": 1.658, "bond_order": 0.55, "charge": -0.6, "hydrogen_bonds_accepted": 1}, {"atoms": "Si2–O7", "group": "O", "length_ang": 1.58, "bond_order": 0.99, "charge": -1.08, "hydrogen_bonds_accepted": 2}]}], "other_minima": [{"point": "intermediate 3", "what": "an adduct", "molecules": "Si₂H₉N₃OF⁻ + C₄H₁₂N⁺ + 3 H₂O", "free_energy_at_25_C_kJ_per_mol": {"ωB97M-V": -21.8, "PBE0-D3(BJ)": -18.5, "r²SCAN-D4": -26.3, "LC-ωPBE-D3(BJ)": -18.9, "ωB97M-V in C-PCM": -24.4}, "energy_without_thermal_terms_by_ωB97M-V_kJ_per_mol": -98.9, "centre": "Si2", "centre's_charge": 1.77, "centre's_neighbours": [{"atoms": "Si2–N5", "group": "NH(Si), which leaves", "length_ang": 1.751, "bond_order": 0.72, "charge": -1.18, "hydrogen_bonds_accepted": 0}, {"atoms": "Si2–N1", "group": "NH₂", "length_ang": 1.766, "bond_order": 0.71, "charge": -1.01, "hydrogen_bonds_accepted": 1, "angle_from_the_leaving_atom": 120}, {"atoms": "Si2–N3", "group": "NH₃", "length_ang": 2.107, "bond_order": 0.34, "charge": -0.77, "hydrogen_bonds_accepted": 0, "angle_from_the_leaving_atom": 87}, {"atoms": "Si2–F4", "group": "F", "length_ang": 1.742, "bond_order": 0.45, "charge": -0.65, "hydrogen_bonds_accepted": 0, "angle_from_the_leaving_atom": 90}, {"atoms": "Si2–O7", "group": "O", "length_ang": 1.613, "bond_order": 0.89, "charge": -1.07, "hydrogen_bonds_accepted": 2, "angle_from_the_leaving_atom": 121}]}, {"point": "intermediate 4", "what": "an adduct", "molecules": "Si₂H₁₀N₃OF + C₄H₁₂N⁺ + OH⁻ + 2 H₂O", "free_energy_at_25_C_kJ_per_mol": {"ωB97M-V": -19.7, "PBE0-D3(BJ)": -16.2, "r²SCAN-D4": -23.8, "LC-ωPBE-D3(BJ)": -17.0, "ωB97M-V in C-PCM": -27.5}, "energy_without_thermal_terms_by_ωB97M-V_kJ_per_mol": -96.6, "centre": "Si2", "centre's_charge": 1.79, "centre's_neighbours": [{"atoms": "Si2–N5", "group": "NH(Si), which leaves", "length_ang": 1.749, "bond_order": 0.71, "charge": -1.19, "hydrogen_bonds_accepted": 0}, {"atoms": "Si2–N1", "group": "NH₂", "length_ang": 1.732, "bond_order": 0.79, "charge": -1.05, "hydrogen_bonds_accepted": 0, "angle_from_the_leaving_atom": 121}, {"atoms": "Si2–N3", "group": "NH₃", "length_ang": 2.01, "bond_order": 0.41, "charge": -0.78, "hydrogen_bonds_accepted": 0, "angle_from_the_leaving_atom": 89}, {"atoms": "Si2–F4", "group": "F", "length_ang": 1.732, "bond_order": 0.46, "charge": -0.65, "hydrogen_bonds_accepted": 0, "angle_from_the_leaving_atom": 89}, {"atoms": "Si2–O7", "group": "OH", "length_ang": 1.664, "bond_order": 0.73, "charge": -0.96, "hydrogen_bonds_accepted": 0, "angle_from_the_leaving_atom": 118}], "imaginary_modes_counted_as_real_per_cm": ["30i"]}], "ways_into_side_wells": [{"from": "intermediate 1", "to": "intermediate 4", "point": "saddle 4", "what": "Between the two ends of its descents, H40 moves from O15 to N3.", "unstable_mode_per_cm": "989i", "that_mode_mostly_changes": ["N3–H40", "O15–H40"], "free_energy_at_25_C_kJ_per_mol": {"ωB97M-V": 0.8, "PBE0-D3(BJ)": -1.7, "r²SCAN-D4": -8.7, "LC-ωPBE-D3(BJ)": -0.3, "ωB97M-V in C-PCM": 2.6}, "energy_without_thermal_terms_by_ωB97M-V_kJ_per_mol": -70.8, "centre": "Si2", "centre's_charge": 1.78, "centre's_neighbours": [{"atoms": "Si2–N5", "group": "NH(Si), which leaves", "length_ang": 1.75, "bond_order": 0.73, "charge": -1.18, "hydrogen_bonds_accepted": 0}, {"atoms": "Si2–N1", "group": "NH₂", "length_ang": 1.766, "bond_order": 0.72, "charge": -1.0, "hydrogen_bonds_accepted": 1, "angle_from_the_leaving_atom": 124}, {"atoms": "Si2–N3", "group": "NH₂", "length_ang": 1.893, "bond_order": 0.53, "charge": -0.91, "hydrogen_bonds_accepted": 1, "angle_from_the_leaving_atom": 91}, {"atoms": "Si2–F4", "group": "F", "length_ang": 1.766, "bond_order": 0.43, "charge": -0.66, "hydrogen_bonds_accepted": 0, "angle_from_the_leaving_atom": 88}, {"atoms": "Si2–O7", "group": "OH", "length_ang": 1.687, "bond_order": 0.69, "charge": -0.94, "hydrogen_bonds_accepted": 0, "angle_from_the_leaving_atom": 120}], "other_changing_bonds": [{"atoms": "N3–H40", "length_ang": 1.323, "bond_order": 0.42}, {"atoms": "O15–H40", "length_ang": 1.196, "bond_order": 0.45}]}], "net_reaction": {"about": "That bond's reaction with the neutral reagent, between separate molecules in the continuum with no explicit water, each at 1 mol/L but for water, which is pure. Against eight measured equilibria, ωB97M-V's net reactions are 28 kJ/mol (109%) too favourable for the four in which HF replaces a borate's OH, and 6 (47%) off on average for the rest.", "smiles": "N[Si](N)(F)N[SiH3] + O >> N[SiH3] + N[Si](N)(O)F", "free_energy_at_25_C_kJ_per_mol": {"ωB97M-V": -39.7, "PBE0-D3(BJ)": -36.4, "r²SCAN-D4": -41.8, "LC-ωPBE-D3(BJ)": -35.8, "CCSD(T)": -38.2, "ωB97M-V in C-PCM": -43.9}, "energy_without_thermal_terms_by_ωB97M-V_kJ_per_mol": -24.5}, "other_saddles_or_held_points": {"about": "These are the structures' own B3LYP-D4 energies, with no thermal terms, above the reactants' complex. None is on the paths above.", "list": [{"between": ["intermediate 4", "intermediate 3"], "is_a_saddle": true, "energy_kJ_per_mol": -29.7, "changing_bonds_ang": ["O–H 1.22", "O–H 1.21"]}]}, "starts_in_the_search": 8612, "series": ["Si–NHSiH₃, with NH₂ or F on the centre, in which what changes is the number of F groups on the centre", "Si(NH₂)₂F–NHSiH₃ with each etchant"], "structures_ang": {"the separate cluster": ["N 1.978 -0.869 -0.623", "Si 0.960 0.347 0.002", "N 0.680 -0.005 1.632", "F 1.819 1.703 -0.305", "N -0.572 0.676 -0.695", "Si -2.114 -0.007 -0.296", "H 1.685 -1.843 -0.571", "H 2.507 -0.700 -1.476", "H 1.382 -0.459 2.212", "H -0.009 0.494 2.191", "H -0.570 1.290 -1.511", "H -3.070 0.368 -1.366", "H -2.635 0.493 1.004", "H -2.042 -1.488 -0.196"], "the reactants' complex": ["N 2.429 -1.717 -0.234", "Si 1.063 -2.530 -0.866", "N 0.923 -3.999 -0.001", "F 1.256 -2.820 -2.469", "N -0.351 -1.592 -0.842", "Si -1.412 -1.166 -2.140", "O -0.403 -3.400 2.576", "C 0.241 4.126 -1.047", "N 0.223 2.838 -0.282", "C 1.125 1.844 -0.950", "C 0.700 3.080 1.119", "C -1.175 2.298 -0.246", "O -1.190 -0.931 1.903", "O 1.435 -0.448 2.228", "O -3.400 -2.045 1.000", "H 3.246 -2.271 0.028", "H 2.734 -0.864 -0.703", "H 1.776 -4.514 0.223", "H 0.204 -4.656 -0.305", "H -0.656 -1.266 0.090", "H -1.912 -2.360 -2.871", "H -0.755 -0.286 -3.143", "H -2.569 -0.440 -1.564", "H 0.081 -3.630 1.753", "H -0.424 4.838 -0.544", "H 1.269 4.508 -1.062", "H -0.110 3.929 -2.067", "H 1.090 0.909 -0.382", "H 2.143 2.250 -0.962", "H 0.765 1.680 -1.972", "H 0.686 2.128 1.660", "H 1.721 3.477 1.075", "H 0.028 3.804 1.595", "H -1.170 1.353 0.309", "H -1.510 2.136 -1.277", "H -1.818 3.032 0.253", "H -1.553 -0.294 2.535", "H -0.726 -2.468 2.403", "H 1.834 -0.868 1.435", "H 0.453 -0.611 2.111", "H -2.551 -1.597 1.325", "H -3.740 -1.458 0.309"], "saddle 1": ["N -3.087 -1.390 1.731", "Si -2.163 -0.938 0.342", "N -1.512 -2.220 -0.591", "F -3.371 -0.390 -0.639", "N -1.252 0.512 0.494", "Si -1.757 2.134 0.189", "O 0.013 0.090 3.742", "C 2.117 1.488 -1.594", "N 1.856 0.149 -2.216", "C 0.463 0.122 -2.770", "C 2.003 -0.922 -1.177", "C 2.840 -0.089 -3.321", "O -2.596 0.614 3.786", "O 1.601 1.295 2.067", "O -0.233 -1.764 1.962", "H -2.683 -2.090 2.350", "H -4.054 -1.647 1.531", "H -0.693 -2.696 -0.220", "H -0.126 -1.085 2.722", "H -0.327 0.433 0.915", "H -3.085 2.429 0.788", "H -1.861 2.447 -1.263", "H -0.746 3.046 0.781", "H 0.434 -0.175 4.572", "H 2.002 2.258 -2.366", "H 3.138 1.494 -1.195", "H 1.395 1.644 -0.786", "H -0.238 0.293 -1.946", "H 0.288 -0.861 -3.223", "H 0.374 0.913 -3.524", "H 3.026 -0.889 -0.785", "H 1.281 -0.733 -0.376", "H 1.803 -1.892 -1.648", "H 2.719 0.703 -4.070", "H 3.851 -0.065 -2.898", "H 2.633 -1.070 -3.765", "H -2.886 0.007 3.066", "H -0.418 -2.609 2.396", "H 1.225 2.176 1.930", "H 0.998 0.858 2.761", "H -1.367 -2.025 -1.582", "H -1.606 0.445 3.832"], "intermediate 1": ["N 2.353 2.175 1.430", "Si 1.393 0.958 0.578", "N 0.348 1.475 -0.754", "F 2.721 0.827 -0.604", "N 1.629 -0.746 0.928", "Si 2.840 -1.775 0.281", "O 0.022 1.131 1.705", "C -2.978 -2.942 -1.442", "N -1.835 -2.326 -0.693", "C -0.753 -1.940 -1.657", "C -2.312 -1.106 0.036", "C -1.293 -3.317 0.292", "O -0.901 3.700 1.916", "O 0.527 4.053 -1.686", "O 1.524 4.770 0.818", "H 2.177 2.257 2.431", "H 3.359 2.129 1.276", "H 0.583 1.042 -1.645", "H -0.647 1.333 -0.586", "H 0.978 -1.174 1.582", "H 2.666 -3.115 0.913", "H 4.234 -1.340 0.570", "H 2.751 -1.989 -1.190", "H 0.234 0.871 2.611", "H -3.758 -3.218 -0.723", "H -3.362 -2.205 -2.158", "H -2.611 -3.830 -1.969", "H 0.067 -1.487 -1.089", "H -1.166 -1.219 -2.372", "H -0.411 -2.843 -2.176", "H -1.467 -0.668 0.577", "H -2.702 -0.393 -0.701", "H -3.103 -1.405 0.733", "H -0.462 -2.851 0.833", "H -0.944 -4.199 -0.257", "H -2.096 -3.592 0.987", "H -0.127 4.203 1.583", "H -0.601 2.757 1.846", "H 0.445 3.114 -1.320", "H -0.386 4.351 -1.816", "H 1.873 3.851 1.014", "H 1.191 4.683 -0.103"], "saddle 2": ["N 0.855 -0.502 2.892", "Si -0.791 0.049 2.863", "N -2.140 -0.790 3.584", "F -0.500 0.902 4.354", "N -1.090 -0.938 1.181", "Si -1.429 -2.655 1.175", "O -1.106 1.520 2.083", "C 2.228 -0.278 -0.742", "N 1.993 1.073 -1.350", "C 2.272 1.014 -2.821", "C 0.567 1.481 -1.128", "C 2.905 2.074 -0.706", "O -0.601 -1.901 -2.876", "O -2.564 0.005 -2.591", "O -2.719 0.532 -0.028", "H 1.201 -1.258 2.310", "H 1.418 -0.385 3.729", "H -2.473 -0.467 4.488", "H -2.924 -1.107 3.020", "H -0.273 -0.761 0.590", "H -1.131 -3.206 -0.175", "H -2.868 -2.875 1.456", "H -0.619 -3.413 2.160", "H -1.649 1.414 1.276", "H 1.547 -0.994 -1.216", "H 2.025 -0.214 0.333", "H 3.272 -0.563 -0.921", "H 3.318 0.717 -2.966", "H 1.599 0.276 -3.273", "H 2.093 2.007 -3.249", "H 0.415 2.467 -1.582", "H -0.084 0.738 -1.600", "H 0.378 1.522 -0.050", "H 3.942 1.760 -0.875", "H 2.722 3.054 -1.162", "H 2.684 2.104 0.367", "H -0.625 -2.407 -2.050", "H -1.296 -1.206 -2.760", "H -2.650 0.233 -1.610", "H -2.313 0.834 -3.024", "H -3.611 0.427 0.333", "H -1.976 -0.281 0.562"], "intermediate 2": ["N 1.037 -2.280 0.335", "Si -0.684 -2.119 0.596", "N -1.722 -3.417 1.077", "F -0.451 -1.624 2.230", "N -1.002 -2.602 -1.327", "Si -2.690 -2.794 -1.897", "O -1.374 -0.626 0.206", "C 0.658 3.714 2.239", "N 1.081 2.648 1.273", "C 2.429 2.988 0.712", "C 1.154 1.330 1.985", "C 0.083 2.560 0.157", "O 0.156 -0.780 -3.083", "O -1.858 0.663 -2.244", "O 2.120 -0.255 -1.416", "H 1.364 -2.971 -0.339", "H 1.598 -2.356 1.182", "H -1.775 -3.654 2.064", "H -1.809 0.308 -1.333", "H -0.505 -3.483 -1.509", "H -2.720 -2.547 -3.356", "H -3.095 -4.192 -1.628", "H -3.583 -1.851 -1.202", "H -1.380 -0.013 0.954", "H -0.330 3.451 2.636", "H 0.613 4.670 1.704", "H 1.395 3.762 3.048", "H 2.724 2.196 0.015", "H 3.143 3.056 1.540", "H 2.356 3.949 0.190", "H 1.891 1.411 2.791", "H 0.164 1.100 2.393", "H 1.452 0.561 1.265", "H -0.895 2.311 0.584", "H 0.044 3.531 -0.351", "H 0.405 1.775 -0.536", "H 0.259 -1.155 -3.969", "H 1.808 -0.857 -0.700", "H -1.108 0.158 -2.692", "H 1.435 -0.425 -2.136", "H -1.871 -4.244 0.505", "H -0.517 -1.897 -1.964"], "saddle 3": ["N -1.801 3.220 1.329", "Si -1.008 2.333 0.083", "N -1.939 1.440 -1.066", "F -0.762 3.660 -0.918", "N -1.550 0.456 1.515", "Si -3.213 -0.107 1.557", "O 0.562 1.907 0.284", "C 1.120 0.027 -2.757", "N 1.352 -1.330 -2.162", "C 0.068 -1.849 -1.588", "C 2.381 -1.228 -1.076", "C 1.838 -2.268 -3.225", "O 0.790 -1.933 2.023", "O -0.127 1.374 4.118", "O 1.490 0.569 2.264", "H -1.663 4.228 1.332", "H 0.913 1.367 1.083", "H -1.892 1.772 -2.028", "H -0.903 -0.286 1.234", "H -0.179 0.671 4.781", "H -3.468 -0.995 2.723", "H -4.126 1.054 1.650", "H -3.472 -0.875 0.318", "H -1.886 2.870 2.277", "H 0.763 0.694 -1.966", "H 0.368 -0.065 -3.549", "H 2.069 0.390 -3.170", "H 0.252 -2.845 -1.168", "H -0.676 -1.901 -2.391", "H -0.265 -1.162 -0.804", "H 3.313 -0.853 -1.517", "H 2.534 -2.224 -0.647", "H 2.013 -0.536 -0.311", "H 2.006 -3.252 -2.771", "H 1.073 -2.333 -4.007", "H 2.773 -1.872 -3.637", "H 0.294 -2.129 2.830", "H 1.098 -0.971 2.135", "H -1.213 0.768 2.436", "H -1.939 0.426 -1.055", "H 2.435 0.732 2.392", "H 0.575 1.058 3.449"], "the products' complex": ["N -0.452 -0.271 3.314", "Si 0.803 -0.473 2.163", "N 2.356 -0.555 2.938", "F 0.988 0.951 1.333", "N 1.916 0.978 -1.565", "Si 3.420 1.836 -1.461", "O 0.501 -1.649 1.152", "C -3.114 0.058 0.074", "N -2.367 0.594 -1.110", "C -1.384 -0.434 -1.585", "C -1.636 1.842 -0.713", "C -3.334 0.910 -2.210", "O 2.114 -1.822 -0.950", "O -1.697 -3.076 1.163", "O 4.182 -1.544 0.955", "H -1.424 -0.362 3.023", "H -0.364 0.431 4.047", "H 2.730 0.326 3.296", "H 2.450 -1.259 3.671", "H 1.294 1.085 -0.761", "H 3.303 3.320 -1.541", "H 4.044 1.495 -0.161", "H 4.290 1.391 -2.578", "H 2.097 -0.891 -1.279", "H -3.832 0.816 0.406", "H -3.634 -0.858 -0.229", "H -2.394 -0.161 0.869", "H -1.938 -1.332 -1.880", "H -0.838 -0.023 -2.441", "H -0.696 -0.664 -0.763", "H -1.105 2.227 -1.591", "H -0.924 1.590 0.080", "H -2.368 2.575 -0.356", "H -4.042 1.664 -1.846", "H -2.771 1.297 -3.067", "H -3.863 -0.010 -2.483", "H 1.373 1.091 -2.422", "H 1.480 -1.796 -0.171", "H -0.849 -2.530 1.180", "H -1.471 -3.899 1.620", "H 3.556 -1.691 0.210", "H 3.596 -1.179 1.665"], "intermediate 3": ["N 2.523 2.092 1.557", "Si 0.991 1.436 0.973", "N 0.606 3.366 0.221", "F 1.336 -0.072 1.775", "N -0.467 1.607 1.929", "Si -0.952 0.583 3.220", "O 0.927 0.867 -0.535", "C -2.239 -0.866 -0.371", "N -1.558 -2.126 -0.817", "C -2.567 -3.227 -0.936", "C -0.512 -2.508 0.187", "C -0.909 -1.899 -2.150", "O 4.489 1.125 -0.243", "O 2.710 -0.758 -1.369", "O -0.597 1.743 -2.419", "H 2.627 3.101 1.645", "H -1.070 2.410 1.768", "H 0.535 4.109 0.922", "H -0.264 3.374 -0.316", "H 2.654 -0.732 -2.335", "H -1.272 -0.814 2.824", "H -2.199 1.164 3.796", "H 0.039 0.498 4.328", "H 2.873 1.658 2.410", "H -2.722 -1.058 0.594", "H -2.985 -0.589 -1.125", "H -1.481 -0.082 -0.267", "H -3.034 -3.378 0.045", "H -3.320 -2.931 -1.676", "H -2.052 -4.139 -1.258", "H 0.193 -1.676 0.289", "H -1.007 -2.702 1.146", "H -0.002 -3.411 -0.170", "H -0.426 -2.832 -2.463", "H -1.684 -1.609 -2.869", "H -0.168 -1.102 -2.043", "H 3.817 1.510 0.384", "H 3.980 0.428 -0.712", "H 1.966 -0.124 -1.037", "H 1.344 3.640 -0.433", "H -0.137 2.502 -2.805", "H 0.014 1.419 -1.666"], "intermediate 4": ["N -1.853 -2.955 -1.944", "Si -1.253 -1.692 -0.921", "N 0.479 -2.703 -0.812", "F -2.787 -0.888 -0.967", "N -1.377 -1.791 0.820", "Si -2.725 -1.296 1.766", "O -0.489 -0.366 -1.575", "C -1.171 2.538 0.529", "N 0.168 2.487 1.203", "C 1.251 2.532 0.166", "C 0.282 1.215 1.989", "C 0.310 3.660 2.124", "O 1.854 -2.512 -3.540", "O 2.086 -0.361 -2.128", "O 2.705 -0.923 0.315", "H -1.253 -3.618 -2.425", "H -0.618 -2.217 1.347", "H 0.350 -3.631 -0.400", "H 1.190 -2.215 -0.249", "H 0.498 -0.370 -1.773", "H -3.022 0.158 1.704", "H -2.402 -1.612 3.186", "H -3.989 -2.011 1.437", "H -2.739 -2.838 -2.426", "H -1.258 1.671 -0.133", "H -1.235 3.471 -0.044", "H -1.949 2.508 1.301", "H 1.137 1.666 -0.494", "H 1.149 3.465 -0.401", "H 2.221 2.497 0.676", "H -0.498 1.214 2.760", "H 0.140 0.369 1.308", "H 1.276 1.180 2.450", "H 1.291 3.605 2.610", "H 0.228 4.580 1.532", "H -0.490 3.614 2.872", "H 1.139 -2.366 -4.175", "H 1.978 -1.616 -3.067", "H 2.396 0.464 -2.525", "H 0.903 -2.841 -1.741", "H 2.541 -0.647 -0.654", "H 3.532 -1.426 0.298"], "saddle 4": ["N 3.943 -0.069 0.020", "Si 2.207 0.001 -0.298", "N 2.273 1.855 -0.672", "F 2.136 -1.735 0.022", "N 1.490 -0.328 -1.860", "Si 1.121 -1.874 -2.513", "O 1.229 0.222 1.059", "C -1.989 -0.079 -0.659", "N -2.648 -0.833 0.458", "C -4.108 -0.995 0.161", "C -2.480 -0.076 1.741", "C -2.011 -2.183 0.591", "O -0.103 2.704 1.541", "O 4.227 0.629 2.714", "O 0.056 2.974 -1.087", "H 4.384 -0.985 -0.054", "H 0.855 1.112 1.216", "H 2.680 2.385 0.104", "H 2.876 2.051 -1.475", "H 4.116 0.370 1.753", "H 0.575 -1.649 -3.884", "H 2.302 -2.768 -2.663", "H 0.090 -2.639 -1.766", "H 4.534 0.625 -0.433", "H -2.135 -0.640 -1.589", "H -2.454 0.911 -0.731", "H -0.921 0.015 -0.436", "H -4.212 -1.551 -0.778", "H -4.556 0.002 0.067", "H -4.572 -1.547 0.986", "H -1.409 0.025 1.947", "H -2.974 -0.638 2.543", "H -2.941 0.912 1.626", "H -0.945 -2.045 0.804", "H -2.501 -2.719 1.413", "H -2.143 -2.725 -0.352", "H -0.174 2.854 0.550", "H -0.996 2.463 1.827", "H 3.320 0.743 3.034", "H 1.104 2.419 -0.930", "H 1.274 0.466 -2.459", "H -0.520 2.340 -1.538"]}, "run_times": ["search by a learned potential (OrbMol-v2) plus a model of solvation (42 atoms): 1,228 s on 32 vCPUs (AMD EPYC).", "convergence of saddles, with the descents to their ends, by B3LYP-D4 in C-PCM water, in PySCF, 6 runs (42 atoms): 1,257 to 3,413 s each on 16 vCPUs (AMD EPYC, Intel Xeon).", "relaxation of the lowest candidates by B3LYP-D4 in C-PCM water, in PySCF, 6 runs (42 atoms): 677 to 1,314 s each on 16 vCPUs (AMD EPYC, Intel Xeon).", "vibrations by B3LYP-D4 in C-PCM water, in PySCF, 20 runs (42 atoms): 849 to 1,852 s each on 32 vCPUs (AMD EPYC, Intel Xeon).", "def2-TZVPD single points in PySCF, in four functionals in SMD water, and in ωB97M-V also in C-PCM and a vacuum, 12 runs (42 atoms): 1,326 to 2,125 s each on 8 vCPUs (AMD EPYC, Intel Xeon).", "search by a learned potential (OrbMol-v2) plus a model of solvation, 3 runs (14 to 28 atoms): 185 to 2,044 s each on 16 vCPUs (AMD EPYC, Intel Xeon).", "relaxation of the lowest candidates by B3LYP-D4 in C-PCM water, in PySCF, 4 runs (3 to 14 atoms): 17 to 169 s each on 4 vCPUs (AMD EPYC).", "vibrations by B3LYP-D4 in C-PCM water, in PySCF, 2 runs (14 to 28 atoms): 147 to 659 s each on 16 vCPUs (AMD EPYC).", "relaxation of the lowest candidates by B3LYP-D4 in C-PCM water, in PySCF (28 atoms): 419 s on 8 vCPUs (AMD EPYC).", "search by a learned potential (OrbMol-v2) plus a model of solvation, 3 runs (3 to 10 atoms): 10 to 41 s each on 4 vCPUs (AMD EPYC).", "vibrations by B3LYP-D4 in C-PCM water, in PySCF, 3 runs (3 to 10 atoms): 7 to 106 s each on 4 vCPUs (AMD EPYC).", "def2-TZVPD single points in PySCF, in four functionals in SMD water, and in ωB97M-V also in C-PCM and a vacuum, 5 runs (3 to 28 atoms): 18 to 758 s each on 4 vCPUs (AMD EPYC)."]}